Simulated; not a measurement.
{"property": "XPS core-level shifts at a defect", "host": "monoclinic HfO₂", "formula": "HfO2", "space_group": "P2_1/c", "defect": "Lu on a site of Hf next to Si on a site of Hf", "symbol": "Lu_Hf–Si_Hf(-1)", "charge": -1, "series": ["Core-level shifts of Si in monoclinic HfO₂", "Core-level shifts of Lu in monoclinic HfO₂", "Core-level shifts of the host's atoms around a guest on a site of Hf next to Si on a site of Hf in monoclinic HfO₂"], "method": "Every value is calculated by DFT, and not measured, in the plane-wave PAW program VASP 6.6.1. The cell has 144 sites, on a lattice from r²SCAN in our DFT code, with one mean-value k-point, a cutoff of 410 eV, a finer grid for the density than usual and the PAW files Hf_sv_GW, Lu, O and Si_GW. The start is the lowest state of this charge in an earlier search of many sites, shapes and spins, in r²SCAN and HSE06. Its relaxation is in the meta-GGA r²SCAN, as a closed shell. That state's bonds, charges and core levels are used to choose at most three atoms, within 5.5 Å of the defect. On that structure, r²SCAN, the screened hybrid HSE06 and the GGA PBEsol give each one's binding energy as the difference of two total energies (ΔSCF), without and with a whole core hole. Its electron leaves the cell, the valence electrons relax, and the atoms and the other core electrons are held. The hole has no spin, and there is no spin–orbit coupling. Such an energy holds a constant of the PAW file, so only its shift is given, from a reference in the same supercell. Our own code aligns each cell with the perfect one by its far atoms' core levels, and takes out the potential of a charged defect's images, as Kumagai and Oba's point charges (Phys. Rev. B 89, 195205) in the crystal's calculated static permittivity. Bader charges are from critic2, with the smooth valence density summed in the whole density's basins, so they can differ from all-electron ones. The warm-ups start from neutral atoms' density, which in a charged cell draws a harmless warning from VASP's mixer (BRMIX).", "definitions": "A positive shift is to a higher binding energy. It's that between two peaks of one sample, with one Fermi level, in the limit of few defects. A defect that moves the Fermi level also moves all the peaks together, which isn't counted. A charged defect's own potential is counted, with no screening by free carriers or by a nearby defect of the other sign. The initial-state part is from the Kohn–Sham core level in the ground state, and the screening part is the rest, which is negative where the electrons screen the hole better than at the reference. The final state is the one that an SCF with a closed shell reached, and there are no satellites, widths or intensities. Few atoms lie beside a dilute defect, so a shift doesn't show that its peak could be seen. A small v is a vacancy.", "lab_check": "This method missed its lab check, whose mark was a mean miss of 25%. On 36 shifts of a host's atom with one or two known bonds changed, r²SCAN's mean miss was 0.63 eV, or 56% of the measured shifts' mean size (59% in HSE06 and 52% in PBEsol). Of the 34 that were measured at 0.3 eV or more, it gave 33 the right sign and 1 almost no shift, but it gave the smaller shift of Si–H in silicon the wrong sign. All are lines of O, C, Si, Ge or As, so no metal's line was checked, and none was measured at a lone defect in a bulk crystal. They are of the same bond at a surface, at an interface or in a film, where its strain, screening and charge differ. Our shift was too large in 13 of the 14 where our defect was charged (mostly O–H), and too small in 15 of the 22 where it was neutral. On 6 shifts between two forms of a guest, mostly in heavily doped or implanted samples, r²SCAN's mean miss was 2.55 eV (89%), with every sign right. Most of that miss is from two shifts in SiO₂ between forms of opposite charge, which it made about 2.5 times too large.", "known_error": "In our tests in r²SCAN, a cell about twice as large moved 35 shifts at 16 charged defects by a mean 0.02 eV (1.5% of their mean size) and at most 0.08, and 12 shifts at 6 neutral ones by a mean 0.04 eV (6%) and at most 0.15, at a deep defect in silicon. A cutoff of 600 eV with harder PAW files for the light elements moved 20 shifts by a mean 0.01 eV (0.7%). Like atoms' core levels in the perfect cells differ by up to 0.04 eV, and mostly by under 0.01, so a shift of under 0.1 eV means little. Searching 61 defects again, with three times the random moves, found a lower state at 7 of their 183 stable charges (4%).", "notes": ["In our tests on a few gas molecules, the frozen core of this PAW file for Si made Si 2p shifts about 10% larger than all-electron ΔSCF's in PySCF with bonds to F or Cl, and about 20% with bonds to O."], "lines": [{"line": "Si 2p", "atom": "Si1", "which": "the defect's own Si", "neighbours_in_r²SCAN": "4 O at 1.63 to 1.71 Å", "Bader_charge_in_r²SCAN_e": 3.18, "against": "the line of Si_Hf(0) in the same crystal", "shift_eV": {"r²SCAN": -0.34, "HSE06": -0.36, "PBEsol": -0.32}, "agreement_between_methods": "The three methods agree on the sign. They span 0.04 eV, or 12% of their mean size.", "parts_in_r²SCAN_eV": {"initial_state": -0.38, "screening": 0.04}, "alignment_and_images_included_in_r²SCAN_eV": -0.24, "reference_sites_in_r²SCAN": [{"neighbours": "4 O at 1.65 to 1.73 Å", "Bader_charge_e": 3.17}]}, {"line": "Lu 4d", "atom": "Lu2", "which": "the defect's own Lu", "neighbours_in_r²SCAN": "7 O at 2.12 to 2.32 Å", "Bader_charge_in_r²SCAN_e": 2.21, "against": "the line of Lu_Hf(-1) in the same crystal", "shift_eV": {"r²SCAN": 0.41, "HSE06": 0.43, "PBEsol": 0.38}, "agreement_between_methods": "The three methods agree on the sign. They span 0.05 eV, or 12% of their mean size.", "parts_in_r²SCAN_eV": {"initial_state": 0.37, "screening": 0.04}, "alignment_and_images_included_in_r²SCAN_eV": -0.04, "reference_sites_in_r²SCAN": [{"neighbours": "7 O at 2.14 to 2.33 Å", "Bader_charge_e": 2.2}]}, {"line": "O 1s", "atom": "O3", "which": "the O whose bonds the defect changes most, or one of several such, which is on or near a site of its own, 1.6 Å from the nearest part of the defect", "neighbours_in_r²SCAN": "1 Si at 1.63 Å, 1 Hf at 2.04 Å and 1 Lu at 2.25 Å", "Bader_charge_in_r²SCAN_e": -1.5, "against": "the line of O on the same kind of site in the perfect crystal", "shift_eV": {"r²SCAN": 0.66, "HSE06": 0.64, "PBEsol": 0.6}, "shift_from_the_mean_line_of_all_its_sites_eV": {"r²SCAN": 0.41, "HSE06": 0.38, "PBEsol": 0.37}, "agreement_between_methods": "The three methods agree on the sign. They span 0.06 eV, or 9% of their mean size.", "parts_in_r²SCAN_eV": {"initial_state": 0.13, "screening": 0.53}, "alignment_and_images_included_in_r²SCAN_eV": -0.3, "reference_sites_in_r²SCAN": [{"share": 0.5, "neighbours": "4 Hf at 2.14 to 2.25 Å", "Bader_charge_e": -1.36, "shift_from_the_mean_eV": 0.24}, {"is_this_atom's": true, "share": 0.5, "neighbours": "3 Hf at 2.04 to 2.14 Å", "Bader_charge_e": -1.3, "shift_from_the_mean_eV": -0.24}]}], "structure_in_r²SCAN": {"shape": "One Si lies 0.54 Å from a 7-fold site of Hf, with 4 O at 1.63 to 1.71 Å. One Lu lies on a 7-fold site of Hf, with 7 O at 2.12 to 2.32 Å. Those two atoms are 3.01 Å apart.", "largest_force_eV_per_Å": 0.03, "triplet_above_the_closed_shell_at_this_structure_and_k_point_eV": 4.71, "nearest_and_most_shifted_atoms": {"columns": "atom, x, y and z (Å from the defect's middle), Bader charge (e), and initial-state shift (eV; Hf 4f, Lu 4d, O 1s and Si 2p) from its own site in the perfect crystal, or for one of the defect's own atoms from its reference", "rows": ["Si1 -0.961 0.164 -1.148 +3.18 -0.38", "Lu2 0.962 -0.163 1.148 +2.21 +0.37", "O3 0.300 -0.837 -0.897 -1.50 +0.13", "O4 -0.348 1.536 -1.867 -1.50 +0.36", "O5 -0.995 0.777 0.433 -1.50 +0.18", "O6 -1.994 -0.780 -2.132 -1.52 +0.14", "O7 -0.248 -1.743 1.890 -1.32 -0.58", "O8 1.690 1.348 2.569 -1.37 -0.32", "O9 2.593 -1.346 0.107 -1.37 -0.34", "O10 2.090 1.408 -0.110 -1.36 -0.22", "O11 2.152 -1.262 2.811 -1.37 -0.35", "O12 -2.716 -1.435 0.279 -1.30 -0.71", "O13 -2.778 1.526 -2.872 -1.30 -0.79", "O14 -3.353 1.502 0.045 -1.31 -0.97", "O15 0.709 -1.715 -3.410 -1.30 -0.15", "Hf16 -1.101 2.396 -3.705 +2.65 -0.24", "Hf17 -3.699 2.809 -1.482 +2.66 -0.53", "Hf18 -4.131 -0.170 1.121 +2.66 -0.40", "Hf19 -1.934 -2.803 1.596 +2.64 -0.54"]}, "references": {"Lu_Hf(-1)": "One Lu lies on a 7-fold site of Hf, with 7 O at 2.14 to 2.33 Å.", "Si_Hf(0)": "One Si lies 0.52 Å from a 7-fold site of Hf, with 4 O at 1.65 to 1.73 Å."}, "primitive_cell_Å": ["5.1136 0.0000 -0.0068", "0.0000 5.1816 0.0000", "-0.8647 0.0000 5.2237"], "supercell_matrix": [[-1, 2, -1], [1, 2, 1], [2, -1, -1]], "nearest_image_Å": 12.4}, "run_times": ["r²SCAN relaxation in VASP, with core levels and a triplet's single point, 3 runs (144 atoms): 1,021 to 1,594 s each on 16 vCPUs (AMD EPYC).", "r²SCAN relaxation of the perfect cell in VASP, with core levels (144 atoms): 401 s on 16 vCPUs (AMD EPYC).", "r²SCAN single point in VASP, and its Bader charges in critic2, 4 runs (144 atoms): 394 to 691 s each on 16 vCPUs (AMD EPYC, Intel Xeon).", "r²SCAN single points without a core hole and with each, in VASP, from a semilocal warm-up, 4 runs (144 atoms): 332 to 1,935 s each on 16 vCPUs (AMD EPYC, Intel Xeon).", "HSE06 single point without a core hole, in VASP, from a semilocal warm-up, 4 runs (144 atoms): 1,444 to 1,855 s each on 16 vCPUs (AMD EPYC).", "HSE06 single point with a core hole, in VASP, from a semilocal warm-up, 7 runs (144 atoms): 1,078 to 2,141 s each on 16 vCPUs (AMD EPYC, Intel Xeon).", "PBEsol single points without a core hole and with each, in VASP, from a semilocal warm-up, 4 runs (144 atoms): 305 to 976 s each on 16 vCPUs (AMD EPYC).", "PBEsol single point without a core hole, in VASP, from a semilocal warm-up (144 atoms): 178 s on 16 vCPUs (AMD EPYC)."]}